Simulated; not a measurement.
{"formula": "K3Li2IO6", "space_group": "C2/m", "property": "relaxed structure and formation energy", "method": {"name": "r²SCAN", "program": "dft", "known_error": "On oxides and halides in our tests, it missed measured formation enthalpies by 0.07 eV per atom and volumes by 1% on average. Its competing phases and elements may have used any of our builds. Put on one zero, their energies agreed within 0.13 meV per atom in nine of ten, but about one magnetic run in fifty ended in another state."}, "notes": ["A learned potential took the relaxation's first steps, and DFT finished it. No distortion of lower symmetry was looked for, except any that an order of spins or orbitals brings, so the crystal may be unstable against one.", "The values with spin–orbit coupling rest on a further run, with no atom moved. All the others leave it out.", "The hull is built from a list of measured and predicted phases of these elements, in the same method. Most of those were relaxed by a learned potential and then loosely by DFT, which in a few left the potential's cell as it was.", "A label such as K1 counts that element's sites, in the structure's order.", "The formation energy is relative to bcc K, bcc Li, solid I₂ and O₂ molecules.", "Our list of phases has no other structure of this formula, so none was compared.", "The gap in r²SCAN is typically 20 to 30% too narrow, by our tests."], "values": {"formation_energy_eV_per_atom": -1.488, "energy_above_hull_meV_per_atom": 22, "cohesive_energy_eV_per_atom": 3.49, "band_gap_eV": 2.77, "gap_is_direct": false, "least_direct_gap_eV": 2.89, "density_g_per_cm3": 3.18, "volume_Å3_per_atom": 15.41, "magnetic_order": "none", "formation_energy_with_spin_orbit_eV_per_atom": -1.48, "band_gap_with_spin_orbit_eV": 2.77, "least_direct_gap_with_spin_orbit_eV": 2.89, "dimensions_of_bonding": 3, "is_polar": false, "nearest_neighbours_Å": {"I–O": 1.9, "Li–O": 1.98, "K–O": 2.63}, "neighbours": {"K1": "6 O (2 at 2.63 and 4 at 2.67 Å)", "K2": "6 O (2 at 2.71, 2 at 2.73 and 2 at 2.86 Å)", "Li": "4 O (2 at 1.98 and 2 at 2.05 Å) [LiO₄, with angles of 81, 105, 110 and 170°]", "I": "6 O at 1.90 Å [IO₆ octahedron]", "O1": "1 I at 1.90 Å, 2 Li at 2.05 Å and 3 K (1 at 2.63 and 2 at 2.86 Å)", "O2": "1 I at 1.90 Å, 1 Li at 1.98 Å and 3 K (1 at 2.67, 1 at 2.71 and 1 at 2.73 Å)"}, "shortest_distances_of_other_pairs_Å": {"Li–Li": 2.34, "K–Li": 3.34, "K–K": 3.34}, "lowest_mixture_of_other_formulas": [{"formula": "K4LiIO6", "space_group": "Pbca", "share_of_atoms": 0.75, "formation_energy_eV_per_atom": -1.452, "structure_is_from": "the Materials Project"}, {"formula": "Li5IO6", "space_group": "P3_112", "share_of_atoms": 0.25, "formation_energy_eV_per_atom": -1.684, "structure_is_from": "the Materials Project"}], "energy_above_that_mixture_meV_per_atom": 22}, "structure": {"cell": {"a": 6.253, "b": 11.517, "c": 5.273, "beta": 103.14}, "sites": [["K", "2a", 0, 0, 0], ["K", "4h", 0, 0.1787, 0.5], ["Li", "4g", 0, 0.3984, 0], ["I", "2d", 0, 0.5, 0.5], ["O", "4i", 0.3018, 0, 0.725], ["O", "8j", 0.1597, 0.3829, 0.7171]], "relaxed_in": "r²SCAN", "before_relaxation": {"source": "a calculated one, made by putting other elements into a structure from the Materials Project or the Crystallography Open Database and relaxing it with the learned potential PET-OMat", "space_group": "C2/m", "cell": {"a": 6.316, "b": 11.737, "c": 5.343, "beta": 103.17}, "sites": [["K", "2a", 0, 0, 0], ["K", "4h", 0, 0.1802, 0.5], ["Li", "4g", 0, 0.4003, 0], ["I", "2d", 0, 0.5, 0.5], ["O", "4i", 0.3013, 0, 0.7252], ["O", "8j", 0.1597, 0.3833, 0.718]]}}, "notes_on_the_results": {"notes": ["Through its 4 O, Li shares edges with 1 Li and 2 I. Through its 6 O, I shares edges with 4 Li. That count leaves out K.", "No moments survive from a start with parallel spins.", "The band gap is indirect, from the zone-boundary point k = (0, 1, 0.5) to Γ. The least direct gap lies at Γ. Here k is in the reciprocal axes of the conventional cell."]}, "run_times": {"relaxation_and_ground_state": ["The learned potential PET-MAD, first guess at the structure, which DFT may not use (12 atoms): 12 s on 4 vCPUs (AMD EPYC).", "r²SCAN single point, 3 runs (12 atoms): from 9 s (36 k-points) to 30 s (252 k-points) on 4 vCPUs (Intel Xeon), summing to 54 s.", "r²SCAN relaxation (12 atoms, 48 k-points, 6 steps): 15 s on 4 vCPUs (Intel Xeon).", "r²SCAN single point with band energies (12 atoms, 48 k-points, bands at 113 k-points): 14 s on 16 vCPUs (Intel Xeon).", "r²SCAN single point with band energies, 2 runs (12 atoms, 48 k-points): 8 s (bands at 9 k-points) and 16 s (bands at 34 k-points) on 4 vCPUs (Intel Xeon).", "r²SCAN+SOC single point with band energies (12 atoms, 36 k-points, bands at 11 k-points): 11 s on 16 vCPUs (Intel Xeon).", "Together these used 14 vCPU-minutes."]}}